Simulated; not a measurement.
{"formula": "Sr2GeO4", "space_group": "P2_1/c", "property": "point defect", "of": {"defect": "As on Ge's site"}, "method": {"name": "HSE06 supercell at one k-point, with the atoms relaxed from where r²SCAN left them after a search in PBEsol, and corrected for its size, with r²SCAN's changes of energy in a larger supercell of 252 atoms", "program": "VASP 6.6.1, with our DFT code for the band gap and the permittivities, and pydefect 0.10.1 for the correction", "known_error": "Twenty donors' levels were 0.13 eV from measured ones on average, but the eight deeper than 0.1 eV were 0.3 off and the worst 1.2; those tests had no larger supercell and no relaxation in the hybrid."}, "notes": ["Charges from +1 to −1 were calculated, in a supercell of 112 atoms whose images lie 12.3 Å apart. There, at one mean-value k-point, away from Γ, VASP relaxed 17 defect structures with PBEsol, and then, with r²SCAN, the best at each charge that the defect held. A relaxation stops, often at its first step in the second functional, once it is predicted to gain under 4 meV more in the first or 8 meV in the second, and that gain is counted. One that runs out of steps may have up to 50 meV left. The size correction (after Kumagai and Oba) uses a static permittivity of 11.3 to 13.6 by axis.", "Only the nearest neighbours are listed, so longer bonds may be left out.", "The remaining notes are on the crystal's structure and ground state.", "The gap in r²SCAN is typically 20 to 30% too narrow, by our tests."], "caution": "Some of these results are doubtful; see the notes after them.", "values": {"host_band_gap_eV": 5.53, "stable_charges": [1, -1], "transition_levels": [{"charges": "+1/-1", "above_valence_band_eV": 4.11, "below_conduction_band_eV": 1.42}]}, "structure": {"cell": {"a": 5.843, "b": 7.218, "c": 11.095, "beta": 116.92}, "sites": [["Sr", "4e", 0.0193, 0.0028, 0.3002], ["Sr", "4e", 0.2994, 0.6535, 0.571], ["Ge", "4e", 0.347, 0.217, 0.5821], ["O", "4e", 0.1437, 0.1693, 0.1379], ["O", "4e", 0.2653, 0.1709, 0.9253], ["O", "4e", 0.2754, 0.5176, 0.061], ["O", "4e", 0.3268, 0.7472, 0.3081]], "relaxed_in": "r²SCAN", "starting_structure": "a calculated one from the Materials Project"}, "ground_state": {"method": "r²SCAN", "program": "our DFT code", "energy_above_hull_meV_per_atom": 0, "magnetic_order": "none"}, "notes_on_the_results": {"notes": ["VASP then relaxed the perfect cell and three of the defect's structures in HSE06, on the same lattice. The perfect cell's atoms moved by up to 0.03 Å, which gained 0.08 eV, and the defect's structures were given the same moves beforehand. The valence-band top is the perfect cell's highest level, moved by r²SCAN's step from its k-point to the true top. The gap of 5.53 eV is HSE06's by our DFT code on r²SCAN's structure, plus the 0.01 eV by which relaxing widened it at the cell's k-point.", "With r²SCAN, VASP also relaxed the states that are stable or nearly so in a larger supercell, of 252 atoms whose images lie 15.6 Å apart, and corrected them likewise. That changed their energies by +0.01 eV at +1, 0.00 eV at 0 and −0.02 eV at −1. HSE06 wasn't run in that cell, and its energies at those charges are given the same changes.", "As the Fermi level rises through the gap, the defect's charge goes from +1 to −1. (+1/−1) lies 4.11 eV above the valence-band top and 1.42 eV below the conduction-band bottom. It takes more than one electron at once (negative U), and there the charge 0 lies 0.51 eV higher.", "Counting from the valence-band top, the study from r²SCAN's energies, in HSE06's gap of 5.52 eV on r²SCAN's structure, has (+1/−1) at 4.02 eV.", "At a charge of +1, it has 4 O at 1.67 to 1.70 Å, where Ge had 4 O at 1.73 to 1.77 Å. At a charge of −1, it has 3 O at 1.78 to 1.85 Å, where Ge had 4 O at 1.73 to 1.77 Å (of which 1 O is now 2.35 Å away), and lies 0.3 Å off the site, and one O atom has moved 1.4 Å off its site.", "The defect's own relaxation in HSE06 gained 0.01 eV at +1, 0.01 eV at 0 and 0.03 eV at −1.", "HSE06 often makes so wide a gap too narrow, by a few tenths of an eV or, in the widest, by over 2 eV, so levels may lie further from one edge or both than is given, and one just inside the true gap may be missed.", "Another form of this crystal is 1 meV per atom lower, so this one may be unstable to a distortion that this supercell can't hold."]}, "run_times": {"this_property": ["Our DFT code, r²SCAN single point (28 atoms, 24 k-points): 16 s on 4 vCPUs (AMD EPYC).", "Our DFT code, HSE06 single point with band energies (28 atoms, 18 k-points, bands at 7 k-points): 3.9 min on 16 vCPUs (AMD EPYC).", "Our DFT code, r²SCAN single point with band energies (28 atoms, 48 k-points, bands at 4 k-points): 10 s on 16 vCPUs (AMD EPYC).", "Our DFT code, r²SCAN DFPT Γ-point phonons, permittivity and Born charges with their ground state (28 atoms, 24 k-points, further k-points of its own for the field's response): 3.1 min on 4 vCPUs (Intel Xeon 6975P-C).", "pydefect, finite-size charge corrections, 19 runs: 2 to 4 s each on 4 vCPUs, summing to 45 s.", "Its runs, timed or not, include those on the perfect crystal, and the semilocal search for the defect's structures."]}}